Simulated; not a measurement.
{"formula": "RuBe2", "space_group": "P6_3/mmc", "property": "shifts of the vibrations at Γ with pressure", "method": {"name": "harmonic modes at Γ, from force constants by displacements in r²SCAN, in cells with 2% less and more volume, with the shape and atoms relaxed, in the same magnetic order", "program": "The DFT code, with our own scripts for the modes and their slopes", "known_error": "In our only test on a metal, Sb, the slope was nearly twice the measured one, while in 14 insulators without moments, half of 62 measured slopes, all under 10 cm⁻¹ per GPa, were met within 0.4."}, "notes": ["A Grüneisen parameter is −d ln ν/d ln V, and a slope is that times the frequency over the bulk modulus, both at zero pressure and 0 K.", "In our tests, two codes' Grüneisen parameters differed by up to 0.15 for lines above 170 cm⁻¹, and mostly by up to 0.4 for those from 90 to 150, and none under 90 was compared. For a line near 90 cm⁻¹ that pressure softens fast, they were −5.9 and −4.4.", "In our tests on 20 non-magnetic metals in r²SCAN, 1.5 times the k-points along each axis changed the highest line's Grüneisen parameter by 3% or less in 18, and by 10 and 14% in the other two.", "The k-points can move a metal's low modes far: in our tests a denser mesh raised one by half in one metal, and made a large imaginary one real in another.", "The remaining notes are on the crystal's structure and ground state.", "A real form can lie above another if it is made at high pressure or temperature. DFT can also misrank two forms, as r²SCAN puts rutile above anatase, and hcp Co above bcc."], "caution": "Some of these results are doubtful; see the notes after them.", "values": {"highest_mode_slope_cm-1_per_GPa": 5.0, "highest_mode_gruneisen_parameter": 1.29, "least_gruneisen_parameter_of_modes_from_50_cm-1": null, "modes": [{"frequency_cm-1": 148, "symmetry": "E2u", "allowed_in": "neither Raman nor infrared", "gruneisen_parameter": 1.4, "slope_cm-1_per_GPa": 1.0, "kinetic_energy_and_motion": "Ru 98%"}, {"frequency_cm-1": 177, "symmetry": "E1g", "allowed_in": "Raman", "gruneisen_parameter": null, "slope_cm-1_per_GPa": null, "kinetic_energy_and_motion": "Ru 97%"}, {"frequency_cm-1": 184, "symmetry": "B2u", "allowed_in": "neither Raman nor infrared", "gruneisen_parameter": 3.69, "slope_cm-1_per_GPa": 3.3, "kinetic_energy_and_motion": "Ru 100%"}, {"frequency_cm-1": 189, "symmetry": "B1g", "allowed_in": "neither Raman nor infrared", "gruneisen_parameter": 1.97, "slope_cm-1_per_GPa": 1.8, "kinetic_energy_and_motion": "Ru 99%"}, {"frequency_cm-1": 196, "symmetry": "E2g", "allowed_in": "Raman", "gruneisen_parameter": 1.67, "slope_cm-1_per_GPa": 1.6, "kinetic_energy_and_motion": "Ru 98%"}, {"frequency_cm-1": 211, "symmetry": "A1g", "allowed_in": "Raman", "gruneisen_parameter": 2.58, "slope_cm-1_per_GPa": 2.6, "kinetic_energy_and_motion": "Ru 100%"}, {"frequency_cm-1": 367, "symmetry": "A2u", "allowed_in": "infrared", "gruneisen_parameter": 1.85, "slope_cm-1_per_GPa": 3.3, "kinetic_energy_and_motion": "Be 85%, Ru 15%"}, {"frequency_cm-1": 371, "symmetry": "E1u", "allowed_in": "infrared", "gruneisen_parameter": 1.75, "slope_cm-1_per_GPa": 3.1, "kinetic_energy_and_motion": "Be 85%, Ru 15%"}, {"frequency_cm-1": 377, "symmetry": "A2g", "allowed_in": "neither Raman nor infrared", "gruneisen_parameter": 1.57, "slope_cm-1_per_GPa": 2.8, "kinetic_energy_and_motion": "Be 100%"}, {"frequency_cm-1": 378, "symmetry": "B1u", "allowed_in": "neither Raman nor infrared", "gruneisen_parameter": 1.65, "slope_cm-1_per_GPa": 3.0, "kinetic_energy_and_motion": "Be 100%"}, {"frequency_cm-1": 388, "symmetry": "E2u", "allowed_in": "neither Raman nor infrared", "gruneisen_parameter": 1.7, "slope_cm-1_per_GPa": 3.2, "kinetic_energy_and_motion": "Be 98%"}, {"frequency_cm-1": 390, "symmetry": "E2g", "allowed_in": "Raman", "gruneisen_parameter": 1.54, "slope_cm-1_per_GPa": 2.9, "kinetic_energy_and_motion": "Be 98%"}, {"frequency_cm-1": 466, "symmetry": "B1g", "allowed_in": "neither Raman nor infrared", "gruneisen_parameter": 1.97, "slope_cm-1_per_GPa": 4.4, "kinetic_energy_and_motion": "Be 99%"}, {"frequency_cm-1": 495, "symmetry": "E1g", "allowed_in": "Raman", "gruneisen_parameter": 1.65, "slope_cm-1_per_GPa": 3.9, "kinetic_energy_and_motion": "Be 97%"}, {"frequency_cm-1": 501, "symmetry": "E1u", "allowed_in": "infrared", "gruneisen_parameter": 1.44, "slope_cm-1_per_GPa": 3.5, "kinetic_energy_and_motion": "Be 100%"}, {"frequency_cm-1": 591, "symmetry": "E2u", "allowed_in": "neither Raman nor infrared", "gruneisen_parameter": 1.46, "slope_cm-1_per_GPa": 4.1, "kinetic_energy_and_motion": "Be 100%"}, {"frequency_cm-1": 603, "symmetry": "B2u", "allowed_in": "neither Raman nor infrared", "gruneisen_parameter": 1.07, "slope_cm-1_per_GPa": 3.1, "kinetic_energy_and_motion": "Be 100%"}, {"frequency_cm-1": 636, "symmetry": "E2g", "allowed_in": "Raman", "gruneisen_parameter": 1.13, "slope_cm-1_per_GPa": 3.5, "kinetic_energy_and_motion": "Be 100%"}, {"frequency_cm-1": 645, "symmetry": "E1u", "allowed_in": "infrared", "gruneisen_parameter": 1.13, "slope_cm-1_per_GPa": 3.5, "kinetic_energy_and_motion": "Be 100%"}, {"frequency_cm-1": 690, "symmetry": "A2u", "allowed_in": "infrared", "gruneisen_parameter": 1.31, "slope_cm-1_per_GPa": 4.3, "kinetic_energy_and_motion": "Be 100%"}, {"frequency_cm-1": 760, "symmetry": "A1g", "allowed_in": "Raman", "gruneisen_parameter": 1.17, "slope_cm-1_per_GPa": 4.3, "kinetic_energy_and_motion": "Be 100%"}, {"frequency_cm-1": 798, "symmetry": "B2u", "allowed_in": "neither Raman nor infrared", "gruneisen_parameter": 1.29, "slope_cm-1_per_GPa": 5.0, "kinetic_energy_and_motion": "Be 100%"}], "bulk_modulus_GPa": 208, "percent_change_of_axes_for_1_percent_of_volume": {"a": 0.33, "c": 0.34}}, "structure": {"cell": {"a": 4.322, "c": 7.016}, "sites": [["Ru", "4f", "1/3", "2/3", 0.0617], ["Be", "2a", 0, 0, 0], ["Be", "6h", 0.8308, 0.6616, 0.25]], "relaxed_in": "r²SCAN", "starting_structure": "a calculated one from the Materials Project"}, "ground_state": {"method": "r²SCAN", "program": "dft", "energy_above_hull_meV_per_atom": 91, "magnetic_order": "ferromagnetic", "kind_of_order_is_decided_in_this_method": false}, "notes_on_the_results": {"notes": ["The line at 177 cm⁻¹ moves too unevenly on the two sides to have a single slope. Squeezing and stretching give Grüneisen parameters of 1.09 and −0.06. Any other figure for such a line is the mean of the two sides', and counts as no value.", "If it's really a metal, free electrons largely hide the infrared lines.", "A separate calculation of its harmonic spectrum, by frozen waves, found no imaginary mode at its own wavevectors.", "The remaining notes are on the crystal's structure and ground state.", "The crystal lies 91 meV per atom above another structure of this formula, one from our own calculations in space group P-62m.", "The magnetic order is undecided, since the lowest states are too close to rank with confidence. DFT often gives a metal weak moments that the real one lacks, so this one's may not be real.", "The ground state leaves out spin–orbit coupling, which is strong on Ru, and can change or remove the moments, and with them the order and any gap."]}, "run_times": {"this_property": ["r²SCAN relaxation in a fixed cell, 6 runs (12 atoms, 1,008 k-points, spin-polarised): from 15 s (3 steps) to 31 s (4 steps) on 16 vCPUs (AMD EPYC), summing to 1.9 min.", "r²SCAN finite-difference Γ-point phonons with their ground state, 3 runs (12 atoms, 1,008 k-points, spin-polarised): 5.0 to 6.8 min each on 16 vCPUs (Intel Xeon), summing to 18 min.", "Together these used 5.3 vCPU-hours."]}}